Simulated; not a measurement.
{"formula": "Sc3Ru2Si4", "space_group": "C2/m", "property": "plasma frequency and Fermi velocity", "method": {"name": "r²SCAN", "program": "The DFT code and BoltzTraP2 26.3.1", "known_error": "In our tests on 28 metals, its plasma frequencies missed the measured ones by 13% in the median and were mostly too high, most of all in the magnets Fe and FeSn, at 1.7 and 2.6 times the measured."}, "notes": ["BoltzTraP2 interpolated the bands from 1014 irreducible k-points. The sums over the Fermi surface are at 300 K, without spin–orbit coupling. The plasma frequency is Drude's, unscreened. All electrons are taken to have one mean free path λ, which isn't calculated. Correlations that make electrons heavier are left out."], "values": {"plasma_frequency_eV": 2.94, "rms_fermi_velocity_1e5_m_per_s": 3.37, "resistivity_times_mean_free_path_1e-16_ohm_m2": 20.5, "lowest_plasma_frequency_eV": 2.18, "highest_plasma_frequency_eV": 3.26, "resistivity_times_mean_free_path_along_best_axis_1e-16_ohm_m2": 15.9, "resistivity_times_mean_free_path_along_worst_axis_1e-16_ohm_m2": 35.0}, "structure": {"cell": {"a": 10.094, "b": 4.08, "c": 7.672, "beta": 109.86}, "sites": [["Sc", "2a", 0, 0, 0], ["Sc", "4i", 0.3782, 0, 0.3046], ["Ru", "4i", 0.3222, 0, 0.6463], ["Si", "4i", 0.0906, 0, 0.4113], ["Si", "4i", 0.2773, 0, 0.9257]], "relaxed_in": "r²SCAN", "starting_structure": "a calculated one from the Alexandria database"}, "ground_state": {"method": "r²SCAN", "program": "dft", "energy_above_hull_meV_per_atom": 46, "magnetic_order": "none"}, "notes_on_the_results": {"notes": ["The plasma frequency is 3.26 eV along b, 3.24 at 14° from a and 2.18 at 14° from the normal to the ab plane, with a root mean square of 2.94. On their own k-mesh, these sums have 0.48 states per eV and atom at the Fermi level.", "The resistivity times λ is 15.9 × 10⁻¹⁶ Ω m² at 13° from a, 18.2 along b and 35.0 at 13° from the normal to the ab plane, with a harmonic mean of 20.5."]}, "run_times": {"this_property": ["r²SCAN single point with band energies, 5 runs (9 atoms, 288 k-points): from 9 s (bands at 134 k-points) to 25 s (bands at 1,014 k-points) on 16 vCPUs (AMD EPYC), summing to 73 s.", "BoltzTraP2, band interpolation and Boltzmann transport, 3 runs (9 atoms, 5 bands): from 3 s (134 irreducible k-points) to 6 s (1,014 irreducible k-points) on 4 vCPUs (AMD EPYC), summing to 12 s.", "Together these used 20 vCPU-minutes."]}}